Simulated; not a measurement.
{"formula": "YSc4O", "space_group": "Cmcm", "property": "surface energy and work function", "of": {"face": "(0 2 1)", "termination": "Y, with Sc at 0.16 Å beneath it as cut"}, "method": {"name": "r²SCAN on a slab", "program": "dft", "known_error": "In our r²SCAN tests, work functions were 0.2 eV too low on average and up to 0.7 (37 faces of 16 crystals), and five elements' mean surface energies within 21% of measurement; compounds' are untested."}, "notes": ["The surface stress is rough: in our test on one face of a metal, it went from 0.8 to 1.9 N/m with the mesh and the thickness.", "The cut breaks 19.6 Sc–Sc (3.02 to 3.60 Å), 15.7 Y–Sc (3.21 to 3.46 Å) and 3.9 Sc–O (2.20 Å) bonds per nm², for the two new faces together.", "The slab is bare and stoichiometric. A learned potential (PET-OMat) chose its cut and starting positions, from which r²SCAN relaxed it. A reconstruction may have been missed, and no other thickness was tried."], "caution": "Some of these results are doubtful; see the notes after them.", "structure": {"cell": {"a": 5.043, "b": 15.611, "c": 6.402}, "sites": [["Y", "4c", 0, 0.2071, 0.25], ["Sc", "4c", 0, 0.803, 0.25], ["Sc", "4c", 0, 0.9956, 0.25], ["Sc", "8f", 0, 0.4032, 0.003], ["O", "4c", 0, 0.5017, 0.25]], "relaxed_in": "r²SCAN", "starting_structure": "a calculated one from the Alexandria database", "slab": {"atoms": 36, "thickness_A": 14.9, "surface_cell": {"a": 5.04, "b": 10.41, "gamma": 104.0}}}, "values": {"surface_energy_J_per_m2": 1.14, "work_function_eV": 3.05, "tensile_surface_stress_averaged_over_directions_N_per_m": 1.3, "outer_atoms_move_out_from_slab_middle_A": {"Y": 0.28}}, "ground_state": {"method": "r²SCAN", "program": "dft", "energy_above_hull_meV_per_atom": 134, "magnetic_order": "none"}, "notes_on_the_results": {"notes": ["Those differ slightly, which adds to the error of any difference between the runs, and can by itself fail a check.", "Another cut of this face gives 1.22 J/m²."]}, "run_times": {"this_property": ["The learned potential PET-OMat, first guess at the structure, which DFT may not use (12 atoms): 7 s on 4 vCPUs (AMD EPYC).", "The learned potential PET-OMat, screening and relaxations of candidate slabs, 3 runs (at most 112 atoms): from 79 s (1 face) to 7.4 min (13 faces) on 16 vCPUs (AMD EPYC), summing to 11 min.", "r²SCAN relaxation in a fixed cell, 3 runs (cell with vacuum): from 57 s (24 atoms, 48 k-points, 5 steps) to 3.9 min (36 atoms, 32 k-points, 7 steps) on 16 vCPUs, summing to 5.9 min.", "r²SCAN relaxation in a fixed cell (36 atoms, 32 k-points, cell with vacuum, 6 steps): 6 s on one H100 GPU.", "r²SCAN single point, 3 runs: from 3.0 min (12 atoms, 924 k-points) to 4.0 min (60 atoms, 36 k-points, cell with vacuum) on 4 vCPUs, summing to 11 min.", "r²SCAN single point, 3 runs: from 42 s (12 atoms, 891 k-points) to 2.1 min (36 atoms, 66 k-points, cell with vacuum) on 16 vCPUs (Intel Xeon), summing to 3.6 min.", "r²SCAN single point (12 atoms, 936 k-points): 5.6 min on 4 vCPUs (AMD EPYC 9R45).", "Together these used 6.7 vCPU-hours and 6 s of an H100.", "These runs were for 4 cuts of its faces together."]}}